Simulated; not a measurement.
{"formula": "BaPtO2", "space_group": "Cmcm", "property": "Bader charges", "method": {"name": "r²SCAN, with Bader's analysis of the density", "program": "our DFT code", "known_error": "In our tests on over 100 crystals, our DFT code's and VASP's mean charges of an element differed by 0.01 e in the median, and by about 0.3 e at most, in perchlorates, where our DFT code's match a calculation with all the electrons."}, "notes": ["A Bader charge is not an oxidation state: in a salt it's usually smaller, and in an alloy it also counts how the atoms share the space.", "Our own script averages the atoms' charges, and gives any maximum of the density on a bond between two like atoms of a non-metal or metalloid to those atoms.", "The values leave out spin–orbit coupling."], "caution": "The crystal's structure or ground state is in some doubt; see the notes after the results.", "values": {"mean_charges_e": {"Ba": 1.58, "Pt": 0.63, "O": -1.1}, "mean_basin_volumes_Å3": {"Ba": 25.1, "Pt": 20.7, "O": 13.6}}, "structure": {"cell": {"a": 5.78, "b": 9.085, "c": 5.567}, "sites": [["Ba", "4c", 0, 0.345, 0.25], ["Pt", "4a", 0, 0, 0], ["O", "8g", 0.2272, 0.0816, 0.25]], "relaxed_in": "r²SCAN", "starting_structure": "a calculated one from the Alexandria database"}, "ground_state": {"method": "r²SCAN", "program": "our DFT code", "energy_above_hull_meV_per_atom": 75, "magnetic_order": "none"}, "notes_on_the_results": {"notes": ["The remaining notes are on the crystal's structure and ground state.", "Another structure of this formula, one from our own calculations in space group Cmcm too but with its atoms arranged differently, lies 29 meV per atom below the crystal.", "In our tests on compounds of Rh, Ir, Pd, Pt or Au with oxygen or a halogen, so narrow a gap in r²SCAN was typically 45 to 65% narrower than HSE06's, which may itself be too wide."]}, "run_times": {"this_property": ["Our DFT code, r²SCAN single point with Bader charges (8 atoms, 256 k-points): 15 s on 4 vCPUs (AMD EPYC)."]}}